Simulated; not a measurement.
{"formula": "Hf2ON2", "space_group": "P1", "property": "Bader charges", "method": {"name": "r²SCAN, with Bader's analysis of the density", "program": "our DFT code", "known_error": "In our tests on over 100 crystals, our DFT code's and VASP's mean charges of an element differed by 0.01 e in the median, and by about 0.3 e at most, in perchlorates, where our DFT code's match a calculation with all the electrons."}, "notes": ["Sites are numbered by element in the order of the structure's list, and are given only where an element's atoms differ by 0.05 e or more.", "A Bader charge is not an oxidation state: in a salt it's usually smaller, and in an alloy it also counts how the atoms share the space.", "Our own script averages the atoms' charges, and gives any maximum of the density on a bond between two like atoms of a non-metal or metalloid to those atoms.", "The values leave out spin–orbit coupling.", "The remaining notes are on the crystal's structure and ground state.", "The gap in r²SCAN is typically 20 to 30% too narrow, by our tests."], "caution": "The crystal's structure or ground state is in some doubt; see the notes after the results.", "values": {"mean_charges_e": {"Hf": 2.51, "O": -1.42, "N": -1.8}, "charges_of_unlike_sites_e": {"Hf1": 2.55, "Hf2": 2.54, "Hf3": 2.46, "Hf4": 2.49, "Hf5": 2.56, "Hf6": 2.48, "Hf7": 2.48, "Hf8": 2.51, "Hf9": 2.5, "Hf10": 2.48, "Hf11": 2.52, "Hf12": 2.53, "Hf13": 2.54, "Hf14": 2.51, "Hf15": 2.53, "Hf16": 2.51}, "mean_basin_volumes_Å3": {"Hf": 10.7, "O": 12.9, "N": 14.6}}, "structure": {"cell": {"a": 8.682, "b": 8.699, "c": 8.715, "alpha": 109.53, "beta": 109.33, "gamma": 109.4}, "sites": [["Hf", "1a", 0, 0, 0], ["Hf", "1a", -0.0002, 0.5111, 0.5013], ["Hf", "1a", 0.0284, 0.7942, 0.2468], ["Hf", "1a", 0.2052, 0.2607, 0.4673], ["Hf", "1a", 0.2461, 0.4825, 0.2152], ["Hf", "1a", 0.2499, 0.9812, 0.7136], ["Hf", "1a", 0.2858, 0.76, 0.0416], ["Hf", "1a", 0.4604, 0.7224, 0.7481], ["Hf", "1a", 0.4809, 0.0028, 0.4947], ["Hf", "1a", 0.4975, 0.5075, 0.9864], ["Hf", "1a", 0.531, 0.2892, 0.2517], ["Hf", "1a", 0.7047, 0.2574, 0.9649], ["Hf", "1a", 0.7442, 0.038, 0.2831], ["Hf", "1a", 0.7493, 0.5411, 0.7844], ["Hf", "1a", 0.7924, 0.7573, 0.5341], ["Hf", "1a", 0.9746, 0.2288, 0.7531], ["O", "1a", 0.2227, 0.7429, 0.7688], ["O", "1a", 0.268, 0.2372, 0.2302], ["O", "1a", 0.5278, 0.5605, 0.2809], ["O", "1a", 0.7193, 0.9547, 0.4807], ["O", "1a", 0.7272, 0.7833, 0.7663], ["O", "1a", 0.7429, 0.2796, 0.7303], ["O", "1a", 0.7745, 0.271, 0.2263], ["O", "1a", 0.9627, 0.2515, 0.0191], ["N", "1a", 0.0025, 0.2791, 0.5441], ["N", "1a", 0.0335, 0.7725, 0.9813], ["N", "1a", 0.037, 0.0208, 0.7711], ["N", "1a", 0.2239, 0.4723, 0.9564], ["N", "1a", 0.2329, 0.5185, 0.4636], ["N", "1a", 0.261, 0.7389, 0.2733], ["N", "1a", 0.2726, 0.0588, 0.5146], ["N", "1a", 0.454, 0.2368, 0.974], ["N", "1a", 0.4671, 0.4638, 0.7256], ["N", "1a", 0.4903, 0.0495, 0.2664], ["N", "1a", 0.5128, 0.9741, 0.738], ["N", "1a", 0.5411, 0.7812, 0.0308], ["N", "1a", 0.7557, 0.496, 0.5317], ["N", "1a", 0.7708, 0.5379, 0.0422], ["N", "1a", 0.9521, 0.0007, 0.2223], ["N", "1a", 0.9842, 0.7344, 0.4539]], "relaxed_in": "r²SCAN", "starting_structure": "a calculated one from the Materials Project"}, "ground_state": {"method": "r²SCAN", "program": "our DFT code", "energy_above_hull_meV_per_atom": 11, "magnetic_order": "none"}, "notes_on_the_results": {"notes": ["The remaining notes are on the crystal's structure and ground state.", "The crystal lies 11 meV per atom above another structure of this formula, one from the Materials Project in space group P1 too but with its atoms arranged differently."]}, "run_times": {"this_property": ["Our DFT code, r²SCAN single point with Bader charges (40 atoms, 96 k-points): 3.1 min on 16 vCPUs (Intel Xeon)."]}}